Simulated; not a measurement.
{"formula": "Ba2GaGeN", "space_group": "P2_1/m", "property": "point defect", "of": {"defect": "Er on Ba's site", "site": ["Ba", "2e", 0.2033, 0.25, 0.9609]}, "method": {"name": "HSE06 supercell at one k-point, with the atoms held where r²SCAN+rVV10 left them after a search in PBEsol, and corrected for its size, with the 4f electrons of Er held in the core, as many as Er³⁺ has", "program": "VASP 6.6.1, with our DFT code for the band gap and the permittivities, and pydefect 0.10.1 for the correction", "known_error": "This sort of defect wasn't checked systematically, but donors' levels deeper than 0.1 eV were 0.3 eV from measured ones on average, and anion vacancies' 0.5 eV; any level at which the 4f shell of Er gains or loses an electron is missing, and so is any charge that needs one; those tests had no host whose gap r²SCAN closes."}, "notes": ["Charges from +1 to −1 were calculated, in a supercell of 50 atoms whose images lie 10.6 Å apart. There, at one mean-value k-point, away from Γ, VASP relaxed eleven defect structures with PBEsol, and then, with r²SCAN+rVV10, the best at each charge that the defect held. A relaxation stops, often at its first step in the second functional, once it is predicted to gain under 4 meV more in the first or 8 meV in the second, and that gain is counted. One that runs out of steps may have up to 50 meV left. The size correction (after Kumagai and Oba) uses a static permittivity of 16 to 39 by axis, from our DFT code's perturbation theory with r²SCAN. That functional gives this crystal a direct gap of only 0.51 eV, so the permittivity is a rough one, from a coarse k-mesh that avoids the points of high symmetry. Of two sites it is on the one that is lowest at a charge of +1, by 0.65 eV in PBEsol. Its other charges were started only there, and on another site its levels may differ.", "Only the nearest neighbours are listed, so longer bonds may be left out.", "A shallow level's depth isn't the hybrid's own, since the model takes its mass and permittivity from the study in r²SCAN."], "caution": "Some of these results are doubtful; see the notes after them.", "structure": {"cell": {"a": 7.246, "b": 4.184, "c": 9.265, "beta": 108.86}, "sites": [["Ba", "2e", 0.1887, 0.25, 0.3819], ["Ba", "2e", 0.2033, 0.25, 0.9609], ["Ga", "2e", 0.5398, 0.25, 0.754], ["Ge", "2e", 0.6575, 0.25, 0.297], ["N", "2e", 0.8146, 0.25, 0.8281]], "relaxed_in": "r²SCAN+rVV10", "starting_structure": "a measured one from the Crystallography Open Database"}, "values": {"host_band_gap_eV": 0.38, "stable_charges": [1, 0], "transition_levels": [{"charges": "+1/0", "above_valence_band_eV": 0.38, "below_conduction_band_eV": 0.0, "kind": "shallow donor"}]}, "ground_state": {"method": "r²SCAN+rVV10", "program": "our DFT code", "energy_above_hull_meV_per_atom": 0, "magnetic_order": "none"}, "notes_on_the_results": {"notes": ["VASP then ran HSE06 on two of the defect's structures and on the perfect cell, with the atoms held. Those are the states that were stable in r²SCAN or might become so, and the hybrid hasn't tested any other charge. The valence-band top is the perfect cell's highest level, moved by r²SCAN's step from its k-point to the true top, and the gap of 0.4 eV is HSE06's by our DFT code.", "As the Fermi level rises through the gap, the defect's charge goes from +1 to 0. (+1/0) is shallow: no deeper state of its electron was found, and a hydrogen-like model with a calculated band mass of 0.46 free-electron masses binds it by under 0.01 eV. No negative state was found to be stable in the gap.", "Counting from the valence-band top, the study from r²SCAN+rVV10's energies, in the same gap, has (+1/0) shallow, under 0.01 eV from the conduction-band bottom by a hydrogen-like model.", "At a charge of +1, it has 3 N at 2.26 Å and 3 Ge at 3.67 to 3.85 Å, where Ba had 3 N at 2.68 to 2.89 Å and 3 Ge at 3.56 to 3.73 Å, and lies 0.3 Å off the site.", "In HSE06 some of the charge is in a band at a charge of 0, so that state is left out.", "The 4f electrons of Er are held in the core, so any band edge, level or trapping that they would bring is left out. At a charge of −1 the extra electrons spread widely from each of the search's usual starting structures that settled in PBEsol, whose conduction band lies too low. So four distorted starting structures were relaxed again at a k-point where that band lies 0.33 eV higher. None gave a settled structure with those electrons localised in the gap. A DX centre isn't ruled out.", "These further numbers aren't settled. A state at a charge of 0 isn't counted, since some of the charge is in a band. If it is counted, then by HSE06's own states, at +1 and 0, (+1/0) lies 0.13 eV inside the conduction band. The energy of so spread an electron depends on the cell. At its one k-point, the perfect crystal's lowest empty level lies 0.31 eV above the conduction-band bottom, and the electron gains up to 0.10 eV by exchange with itself.", "In r²SCAN+rVV10 the crystal's bands meet or nearly do, so its step to the valence-band top is rough.", "The remaining notes are on the crystal's structure and ground state.", "In r²SCAN+rVV10, a gap as narrow as this crystal's is often half the real one, or less."]}, "run_times": {"this_property": ["Our DFT code, r²SCAN single point, 2 runs (10 atoms): 8 s (36 k-points) and 14 s (144 k-points) on 4 vCPUs (AMD EPYC).", "Our DFT code, r²SCAN single point with band energies (10 atoms, 96 k-points, bands at 160 k-points): 14 s on 16 vCPUs (AMD EPYC).", "Our DFT code, r²SCAN single point with band energies, 2 runs (10 atoms, 96 k-points): 13 s (bands at 15 k-points) and 14 s (bands at 22 k-points) on 4 vCPUs (AMD EPYC).", "Our DFT code, HSE06 single point with band energies, 4 runs (10 atoms, 70 k-points): from 3.0 min (bands at 2 k-points) to 6.0 min (bands at 14 k-points) on 16 vCPUs (AMD EPYC), summing to 18 min.", "Our DFT code, r²SCAN single point with band energies (10 atoms, 72 k-points, bands at 4 k-points): 13 s on 4 vCPUs (AMD EPYC).", "Our DFT code, r²SCAN DFPT permittivity and Born charges with their ground state (10 atoms, 36 k-points): 2.1 min on 16 vCPUs (AMD EPYC).", "Our DFT code, r²SCAN DFPT Γ-point phonons with their ground state (10 atoms, 36 k-points): 7.4 min on 16 vCPUs (AMD EPYC).", "pydefect, finite-size charge corrections, 11 runs: 2 to 3 s each on 4 vCPUs, summing to 25 s.", "Its runs, timed or not, include those on the perfect crystal, and the semilocal search for the defect's structures."]}}